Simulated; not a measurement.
{"formula": "Zr4PtCu", "space_group": "I422", "property": "relaxed structure and formation energy", "method": {"name": "r²SCAN", "program": "dft", "known_error": "On alloys and other crystals with few anions or none in our tests, it missed measured formation enthalpies by 0.05 eV per atom and volumes by 1.5% on average. Its competing phases and elements may have used any of our builds. Put on one zero, their energies agreed within 0.13 meV per atom in nine of ten, but about one magnetic run in fifty ended in another state."}, "notes": ["A learned potential took the relaxation's first steps, and DFT finished it. No distortion of lower symmetry was looked for, except any that an order of spins or orbitals brings, so the crystal may be unstable against one.", "The values with spin–orbit coupling rest on a further run, with no atom moved. All the others leave it out.", "The hull is built from a list of measured and predicted phases of these elements, in the same method. Most of those were relaxed by a learned potential and then loosely by DFT, which in a few left the potential's cell as it was.", "In our tests the cohesive energies of 22 transition metals missed by 0.4 eV per atom on average, and a compound carries its elements' errors in proportion.", "The states at the Fermi level are averaged over about 0.1 eV.", "The formation energy is relative to ω-Zr (lower in r²SCAN than its usual form), fcc Pt and fcc Cu.", "Our list of phases has no other structure of this formula, so none was compared."], "structure": {"cell": {"a": 6.684, "c": 5.275}, "sites": [["Zr", "8j", 0.1588, 0.6588, 0.25], ["Pt", "2a", 0, 0, 0], ["Cu", "2b", 0, 0, 0.5]], "relaxed_in": "r²SCAN", "before_relaxation": {"source": "a calculated one, made by putting other elements into a structure from the Materials Project or the Crystallography Open Database and relaxing it with the learned potential PET-OMat", "space_group": "I422", "cell": {"a": 6.691, "c": 5.28}, "sites": [["Zr", "8j", 0.1574, 0.6574, 0.25], ["Pt", "2a", 0, 0, 0], ["Cu", "2b", 0, 0, 0.5]]}}, "values": {"formation_energy_eV_per_atom": -0.479, "energy_above_hull_meV_per_atom": 0, "cohesive_energy_eV_per_atom": 5.87, "band_gap_eV": 0.0, "states_at_fermi_level_per_eV_per_atom": 0.92, "unenhanced_sommerfeld_coefficient_mJ_per_K2_per_mol_of_atoms": 2.16, "density_g_per_cm3": 8.79, "volume_Å3_per_atom": 19.64, "magnetic_order": "none", "formation_energy_with_spin_orbit_eV_per_atom": -0.48, "band_gap_with_spin_orbit_eV": 0.0, "states_at_fermi_level_with_spin_orbit_per_eV_per_atom": 0.97, "dimensions_of_bonding": 3, "is_polar": false, "nearest_neighbours_Å": {"Pt–Cu": 2.64, "Zr–Cu": 2.84}, "neighbours": {"Zr": "2 Cu at 2.84 Å, 2 Pt at 2.84 Å and 11 Zr at 3.00 to 3.56 Å", "Pt": "2 Cu at 2.64 Å and 8 Zr at 2.84 Å", "Cu": "2 Pt at 2.64 Å and 8 Zr at 2.84 Å"}, "lowest_mixture_of_other_formulas": [{"formula": "Zr2Cu", "space_group": "I4/mmm", "share_of_atoms": 0.5, "formation_energy_eV_per_atom": -0.128, "structure_is_from": "the Materials Project"}, {"formula": "Zr2Pt", "space_group": "I4/mcm", "share_of_atoms": 0.5, "formation_energy_eV_per_atom": -0.825, "structure_is_by_analogy": true}], "energy_above_that_mixture_meV_per_atom": -2}, "notes_on_the_results": {"notes": ["The relaxed crystal is itself among the listed phases, one from Alexandria.", "No lower state came from starting with parallel or opposed spins."]}, "run_times": {"relaxation_and_ground_state": ["r²SCAN single point, 16 runs: from 5 s (6 atoms, 256 k-points, light settings) to 2.5 min (12 atoms, 128 k-points, spin-polarised, light settings) on 4 vCPUs, summing to 8.4 min.", "r²SCAN relaxation, 2 runs (6 atoms): 16 s (768 k-points, 4 steps) and 18 s (7×7×7 k-mesh, 5 steps) on 4 vCPUs.", "r²SCAN single point with band energies (6 atoms, 360 k-points, bands at 216 k-points): 41 s on 4 vCPUs (Intel Xeon Platinum 8175M).", "r²SCAN single point with density of states (6 atoms, 6×6×6 k-mesh, 12×12×12 k-mesh for the density of states): 21 s on 4 vCPUs (Intel Xeon Platinum 8375C).", "r²SCAN+SOC single point with density of states (6 atoms, 6×6×6 k-mesh, 12×12×12 k-mesh for the density of states): 43 s on 4 vCPUs (Intel Xeon 6975P-C).", "Together these used 43 vCPU-minutes."]}}